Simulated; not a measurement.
{"formula": "LaPd2Ga", "space_group": "Pnma", "property": "vacancy", "of": {"defect": "Ga vacancy", "charge": 0}, "method": {"name": "r²SCAN supercell, relaxed in a fixed cell", "program": "our DFT code", "known_error": "In 25 pure metals the vacancy's energy was 0.3 eV from the measured one on average and up to 1.1 eV off; no alloy or metallic compound was checked, and of magnetic compounds only two oxides, whose O vacancies were 0.3 and 0.9 eV too high."}, "notes": ["It is in a supercell of 64 atoms that repeats every 11.7 Å.", "In the compound the chemical potential of Ga is at most its element's, and wherever it is lower, the vacancy costs less by as much."], "caution": "Some of these results are doubtful; see the notes after them.", "values": {"formation_energy_with_its_atom_put_in_its_element_eV": 2.02, "the_same_with_no_atom_moved_eV": 2.34, "element_as": "α-Ga (space group Cmce)", "change_of_net_moment_muB": 0.0}, "structure": {"cell": {"a": 7.686, "b": 7.039, "c": 5.871}, "sites": [["La", "4c", 0.0353, 0.25, 0.1542], ["Pd", "8d", 0.1742, 0.053, 0.5882], ["Ga", "4c", 0.3775, 0.25, 0.8452]], "relaxed_in": "r²SCAN", "starting_structure": "a calculated one from the Materials Project"}, "ground_state": {"method": "r²SCAN", "program": "our DFT code", "energy_above_hull_meV_per_atom": 0, "magnetic_order": "none"}, "notes_on_the_results": {"notes": ["The energy with no atom moved is rough, since it adds the gain by relaxing as found on the relaxation's coarser k-points.", "Relaxing moves the nearest atoms: 6 Pd by between 0.10 Å inwards and 0.04 Å outwards.", "The final run's finer k-points lowered the vacancy's energy by 0.08 eV, which is included. A learned potential (PET-OMat) gave DFT its first guess. It finds the crystal itself ready to distort, which may be its own error, so it didn't look for other minima, and one may be lower. From the undistorted crystal, DFT reached the same energy.", "The remaining notes are on the crystal's structure and ground state.", "An estimate puts this formula's other structure higher. It rests on a stored DFT result in ABINIT's r²SCAN, shifted by a fit to the scale of our DFT code's r²SCAN. Only the shift depends on a structure that a learned potential relaxed."]}, "run_times": {"this_property": ["The learned potential PET-OMat, relaxations of a supercell with a vacancy (63 atoms, 1 defect position): 40 s on 16 vCPUs (AMD EPYC).", "Our DFT code, r²SCAN relaxation in a fixed cell, 2 runs (16 k-points): 5 s (63 atoms, 4 steps) and 6 s (64 atoms, 5 steps) on one H100 GPU.", "Our DFT code, r²SCAN relaxation in a fixed cell (63 atoms, 16 k-points, 6 steps): 2.1 min on 16 vCPUs (Intel Xeon).", "Our DFT code, r²SCAN single point, 3 runs (63 atoms): from 88 s to 4.3 min (both of those: 16 k-points, spin-polarised) on 16 vCPUs (Intel Xeon), summing to 9.2 min.", "Our DFT code, r²SCAN single point, 2 runs (63 atoms, 16 k-points, spin-polarised): 6 s each on one H100 GPU.", "Our DFT code, r²SCAN single point, 3 runs: from 23 s (16 atoms, 64 k-points) to 2.5 min (63 atoms, 16 k-points) on 4 vCPUs, summing to 3.8 min.", "Together these used 3.4 vCPU-hours and 23 s of an H100.", "Its runs, timed or not, include those on the perfect crystal, but not any shared ones behind its element's energy."]}}